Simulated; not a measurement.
{"title": "Co-reactant's ligand exchange, on α-cristobalite SiO₂(101) with 4.9 single silanols per nm²: first GaMe₃ binds at O–H and loses Me as CH₄; and in this step H₂S replaces the grafted group's Me with SH, releasing CH₄", "sort": "co-reactant's ligand exchange", "process": "Steps of this sort occur in a co-reactant's half-cycle of atomic layer deposition. These molecules and this surface are one of many combinations that were calculated for comparison, and need not be a working process.", "equation": "O–GaMe₂* + H₂S → O–GaMe(SH)* + CH₄", "notation": "A star marks what is bound to the surface. The atoms before a grafted atom count the surface's hydrogens that its ligands have taken, and it may be bonded to more. Me is methyl.", "surface": "α-cristobalite SiO₂(101) with 4.9 single silanols per nm², carrying the product of O–H* + GaMe₃ → O–GaMe₂* + CH₄. Its Ga atom is bonded to one O and one OH of the face's own", "molecules": ["GaMe₃, trimethylgallium (TMGa)", "H₂S, hydrogen sulfide", "CH₄, methane"], "series": [{"series": "on α-cristobalite SiO₂(101) with 4.9 single silanols per nm²: first MMe₃ binds at O–H and loses Me as CH₄; and in this step H₂S replaces the grafted group's Me with SH, releasing CH₄", "what_changes": "the central atom M", "here": "Ga"}, {"series": "on α-cristobalite SiO₂(101) with 4.9 single silanols per nm²: first GaL₃ binds at O–H and loses L as HL; and in this step H₂S replaces the grafted group's L with SH, releasing HL", "what_changes": "the ligand L", "here": "Me"}, {"series": "on α-cristobalite SiO₂(101) with 4.9 single silanols per nm²: first GaMe₃ binds at O–H and loses Me as CH₄; and in this step HY replaces the grafted group's Me with Y, releasing CH₄", "what_changes": "the molecule HY", "here": "H₂S"}], "method": {"slab": "The slab was cut from the bulk crystal, with two sheets of tetrahedra. Its lowest layers are held at the bulk's places, and their cut bonds are capped with H. Its top was annealed with the learned potential PET-MAD-S 1.6, and r²SCAN+rVV10 then chose among several forms. The cell has r²SCAN+rVV10's own lattice constants. For this record DFT relaxed all but the 40 held atoms of the slab's 120 (GaSi₃₂C₂H₂₁O₆₄), in a periodic cell of 12.86 by 12.86 Å at 99° (1.63 nm²) that is 25 Å high. Any DFT that went into making the slab beforehand, as for its lattice constants, was done in our DFT code, another plane-wave PAW code.", "dft": "Plane-wave PAW DFT in VASP 6.6.1, with a cutoff of 500 eV, the Γ point alone, Gaussian smearing of 0.01 eV and a dipole correction. Each gas is one molecule in a box, at the same cutoff. The PAW datasets are VASP's C_GW_new, Ga_d, H_GW, O_GW_new, S_h and Si, whose projectors are applied in real space on slabs. Structures were converged on r²SCAN+rVV10's own forces, to 0.03 eV/Å unless a doubt says otherwise, by our optimiser, in which a learned potential only chooses the next point. Each energy is then a single point from a fresh start, with its total moment held at a whole number. Where a closed shell on a slab had orbitals that polarise easily, or a narrow gap, a start with opposed moments was tried too, and a triplet if that won, if the gap was narrow or, in r²SCAN+rVV10, if one atom had filled and empty levels close together. A molecule with a small gap was tried at other total moments. Other methods began from r²SCAN+rVV10's moments, and on a slab kept an open shell's total. The lowest state is given, and that search can miss a lower one. The values in HSE06-D3(BJ), rev-vdW-DF2 and RPBE are such single points on r²SCAN+rVV10's structures, and not those methods' own minima or saddles. RPBE has no dispersion term, so can put a state that dispersion binds, as it does a large adsorbed molecule, far too high. Short launches in RPBE start each run, seed its spins, and print the charges of r²SCAN+rVV10's orbitals, which they then hold still. Their energies and forces, of which VASP can warn, aren't used.", "search": "Paths were searched with the potential PET-MAD (PET-MAD-S 1.6, learned from r²SCAN without spin), with D3(BJ) added. From 6 choices of reacting atoms it relaxed 203 poses with the bonds half made, tried to climb from 32 of them to saddles, and drove the bonds from 20 other starts, and found 47 paths, repeats included. The choices were of these sorts: at the grafted Ga, with the molecule's hydrogen going straight to the Me; at the grafted Ga, with the molecule's proton passed on by an OH bonded to one Si; at the grafted Ga, with the molecule's proton passed on by an OH bonded to one Ga and one Si. A second learned potential made 169 further searches for saddles and relaxed 200 poses of the adsorbed gas. The path that is given began as the second potential's proposal. 10 of the lowest paths were then tried in DFT. The record gives one that runs downhill from the gas if there is one, and otherwise the lowest, preferring those without side reactions. Each saddle has a negative curvature in DFT, and was followed down on both sides. A lower path, or another reaction altogether, may exist. Any barrier between the gas and the path's start wasn't searched for in DFT.", "clusters": "A value “on a cluster” is the slab's in HSE06-D3(BJ), plus the named method's less HSE06-D3(BJ)'s on C2H17GaO3SSi2, which is cut from each structure around the reacting atoms, with H on its 7 cut bonds. A gas is its own cluster. Those runs are PySCF's, all-electron and scalar-relativistic (X2C), with density fitting and no counterpoise correction. The functionals are in x2c-TZVPPall with added diffuse functions, and the VV10 and rVV10 terms are evaluated on densities that were converged without them. CCSD(T) is on restricted Hartree–Fock orbitals in x2c-TZVPPall, with a frozen core, and without the empty natural orbitals that MP2 and HSE06 hardly fill. MP2 adds those orbitals and the step to x2c-QZVPPall with diffuse functions, without extrapolating. Whatever the cluster leaves out, such as most of a molecule's binding by dispersion, stays the hybrid's. As a test of the cut, the change from r²SCAN+rVV10 to HSE06-D3(BJ) in the barrier differs by 0.00 eV between cluster and slab, or 1% of that value. In six other cases, ωB97M-V's values on a cluster lay a mean 0.07 eV (6%) from its values on the whole slab in our DFT code, mostly binding more, and 0.19 eV (25%) for one adsorption.", "zero_point_terms": "They are harmonic, from the vibrations of 18 atoms at and around the reacting bonds, with all the others held. Each is for r²SCAN+rVV10's own states, and needn't suit a method whose value is between others. DFT's are from central differences of 0.03 Å, which soften the turning of an X–H, so that a free H₂'s or HF's reads up to about 200i cm⁻¹. "}, "known_errors": ["This sort of step missed our check against measurements. Against 4 measured apparent activation energies, of silanes with silica's OH and of water with Al–CH₃, with zero-point terms added, r²SCAN+rVV10 was off by 0.27 eV on average (31% of their mean size), and too low in 2. On the same structures the error was 0.26 eV (30%) in HSE06-D3(BJ), 0.28 eV (33%) in rev-vdW-DF2, 0.48 eV (56%) in RPBE. Of 5 differences over 0.3 eV between those cases, r²SCAN+rVV10 had the right sign in 3, and was off by 0.45 eV (55%) on average. One reference was measured in supercritical CO₂, and one is our slope through two measured rates. No barrier of a metal precursor, or on a nitride, was checked. As a rough test of energies, one molecule's ligand exchanges in r²SCAN+rVV10 released this share of a whole cycle's measured heat, which includes the film's condensation: 72% for Al₂O₃. These checks, and any counts of repeated searches, are from calculations in our DFT code, another code. On our DFT code's structures for 81 cases, VASP's barriers and energies differed from that code's by a mean 0.016 eV in r²SCAN+rVV10 (1.4% of their mean size), by 0.009 eV or less in HSE06-D3(BJ) and RPBE (under 1%), and by 0.031 eV in rev-vdW-DF2 (3%). In the 38 quickest of 64 cases that were repeated whole, r²SCAN+rVV10's values differed by a median 0.013 eV (1%). But three of those searches ended with another path or site, and had values up to fourfold, or 1.5 eV, apart.", "In 97 random steps of this kind, searched with one potential, a second search with twice the tries found a path more than 0.1 eV lower, or one with no barrier, in 16, where barriers averaged 0.9 eV. Three slower ones hadn't ended, and neither search can find a mechanism that wasn't among its routes.", "In our DFT code, a finer k-mesh moved barriers and reaction energies by under 0.01 eV on average (under 1%), and by 0.17 eV at most.", "Energies are electronic ones, extrapolated to no smearing, with no zero-point, thermal or entropy terms and no spin–orbit coupling. They hold for this slab and coverage, and the slab's size wasn't varied for this case."], "doubts": ["Some of these results are doubtful; see the notes after them."], "reacting_bonds": {"site_and_mechanism": "at the grafted Ga, with the molecule's proton passed on by an OH bonded to one Si", "bonds_to_form": ["Ga112–S121", "H122–O105", "H109–C117"], "bonds_to_break": ["S121–H122", "O105–H109", "Ga112–C117"]}, "outcome": "One saddle was found on the path.", "values": [{"quantity": "barrier", "definition": "The energy of the saddle less that of the adsorbed complex. The path itself starts 0.24 eV above the latter, and no barrier between those two was calculated.", "eV": {"r²SCAN+rVV10": 0.9, "CCSD(T) on a cluster": 1.16, "HSE06-D3(BJ)": 0.95, "rev-vdW-DF2": 0.93, "RPBE": 1.08, "ωB97M-V on a cluster": 1.09}, "agreement": "The slab's 3 methods with dispersion span 0.05 eV, or 6% of r²SCAN+rVV10's value.", "zero_point_term_to_add_eV": {"r²SCAN+rVV10": -0.05}}, {"quantity": "saddle's energy from the gas", "definition": "The energy of the saddle less that of the reactants apart. It's negative where the saddle lies below the gas's level.", "eV": {"r²SCAN+rVV10": 0.47, "CCSD(T) on a cluster": 0.76, "HSE06-D3(BJ)": 0.44, "rev-vdW-DF2": 0.52, "RPBE": 0.9, "ωB97M-V on a cluster": 0.7}, "agreement": "The slab's 3 methods with dispersion agree on the sign, and span 0.08 eV, or 17% of r²SCAN+rVV10's value. RPBE, without dispersion, has the same sign as r²SCAN+rVV10.", "zero_point_term_to_add_eV": {"r²SCAN+rVV10": 0.0}}, {"quantity": "reverse barrier", "definition": "The energy of the saddle less that of the path's end.", "eV": {"r²SCAN+rVV10": 1.35, "CCSD(T) on a cluster": 1.64, "HSE06-D3(BJ)": 1.42, "rev-vdW-DF2": 1.35, "RPBE": 1.74, "ωB97M-V on a cluster": 1.59}, "agreement": "The slab's 3 methods with dispersion span 0.07 eV, or 5% of r²SCAN+rVV10's value.", "zero_point_term_to_add_eV": {"r²SCAN+rVV10": -0.09}}, {"quantity": "adsorption energy", "definition": "The energy of the adsorbed complex less that of the reactants apart. It's negative where the gas binds. The value includes a change of the surface's own, in which O104–Ga112 parted. Only places near the reacting sites were searched.", "eV": {"r²SCAN+rVV10": -0.43, "CCSD(T) on a cluster": -0.4, "HSE06-D3(BJ)": -0.51, "rev-vdW-DF2": -0.41, "RPBE": -0.18, "ωB97M-V on a cluster": -0.39}, "agreement": "The slab's 3 methods with dispersion agree on the sign, and span 0.10 eV, or 23% of r²SCAN+rVV10's value. RPBE, without dispersion, has the same sign as r²SCAN+rVV10.", "zero_point_term_to_add_eV": {"r²SCAN+rVV10": 0.05}}, {"quantity": "reaction energy", "definition": "The energy of the products apart less that of the reactants apart. It's negative where the step releases energy. The surface after was relaxed from this path's end, and may not be in its lowest form.", "eV": {"r²SCAN+rVV10": -1.1, "CCSD(T) on a cluster": -1.07, "HSE06-D3(BJ)": -1.14, "rev-vdW-DF2": -1.02, "RPBE": -1.09, "ωB97M-V on a cluster": -1.08}, "agreement": "The slab's 3 methods with dispersion agree on the sign, and span 0.12 eV, or 11% of r²SCAN+rVV10's value. RPBE, without dispersion, has the same sign as r²SCAN+rVV10.", "zero_point_term_to_add_eV": {"r²SCAN+rVV10": 0.08}}, {"quantity": "reaction energy to the lowest product found", "definition": "The same equation's energy, to the lowest product of a separate search over sites and conformers, which a learned potential proposed and DFT relaxed. No path to that product was calculated. This case's series take this value. Its route or site, before it relaxed: at the grafted Ga, with the molecule's proton passed on by an OH bonded to one Si. In it O97 is bonded to H122 and Si73; Ga112 is bonded to O98, C117, O104 and S121; S121 is bonded to H123 and Ga112; H122 is bonded to O97.", "eV": {"r²SCAN+rVV10": -1.22, "HSE06-D3(BJ)": -1.23, "rev-vdW-DF2": -1.15, "RPBE": -1.15}, "agreement": "The slab's 3 methods with dispersion agree on the sign, and span 0.08 eV, or 7% of r²SCAN+rVV10's value. RPBE, without dispersion, has the same sign as r²SCAN+rVV10."}, {"quantity": "reaction energy before anything leaves", "definition": "The energy of the path's end less that of the reactants apart.", "eV": {"r²SCAN+rVV10": -0.88, "CCSD(T) on a cluster": -0.88, "HSE06-D3(BJ)": -0.98, "rev-vdW-DF2": -0.83, "RPBE": -0.83, "ωB97M-V on a cluster": -0.89}, "agreement": "The slab's 3 methods with dispersion agree on the sign, and span 0.15 eV, or 17% of r²SCAN+rVV10's value. RPBE, without dispersion, has the same sign as r²SCAN+rVV10.", "zero_point_term_to_add_eV": {"r²SCAN+rVV10": 0.1}}, {"quantity": "desorption energy of what leaves", "definition": "The energy of the products apart less that of the path's end. It includes the surface's relaxation afterwards, and no barrier to it was searched for.", "eV": {"r²SCAN+rVV10": -0.21, "CCSD(T) on a cluster": -0.19, "HSE06-D3(BJ)": -0.16, "rev-vdW-DF2": -0.19, "RPBE": -0.25, "ωB97M-V on a cluster": -0.19}, "agreement": "The slab's 3 methods with dispersion agree on the sign, and span 0.05 eV, or 24% of r²SCAN+rVV10's value. RPBE, without dispersion, has the same sign as r²SCAN+rVV10.", "zero_point_term_to_add_eV": {"r²SCAN+rVV10": -0.02}}], "rate_constants": {"about": "log₁₀ of rates in s⁻¹ over one saddle at one site, by harmonic transition-state theory. Each takes its method's energies, and r²SCAN+rVV10's quantum vibrations of the atoms that the zero-point terms cover, with those under 50 cm⁻¹ raised to that. The spread is that of the methods with dispersion. It isn't the whole error, since tunnelling, other paths, anharmonic motion and the other atoms' entropy are left out. None is given where a barrier is too low for the theory, or from a molecule that the method binds by under 3kT. They haven't been checked against measurements, and aren't rates of growth or etching.", "tables": [{"of": "From the gas over the saddle. It's for a free site and an ideal gas at 1 Torr, and holds while adsorbed molecules mostly desorb again. None is given where they would mostly fill the site.", "rates": [{"celsius": 100, "log10_per_second": {"r²SCAN+rVV10": -4.9, "CCSD(T) on a cluster": -8.8, "HSE06-D3(BJ)": -4.6, "rev-vdW-DF2": -5.7, "RPBE": -10.8, "ωB97M-V on a cluster": -8.1}, "spread_in_decades": 4.2}, {"celsius": 200, "log10_per_second": {"r²SCAN+rVV10": -3.6, "CCSD(T) on a cluster": -6.7, "HSE06-D3(BJ)": -3.4, "rev-vdW-DF2": -4.2, "RPBE": -8.3, "ωB97M-V on a cluster": -6.1}, "spread_in_decades": 3.3}, {"celsius": 300, "log10_per_second": {"r²SCAN+rVV10": -2.8, "CCSD(T) on a cluster": -5.3, "HSE06-D3(BJ)": -2.6, "rev-vdW-DF2": -3.2, "RPBE": -6.6, "ωB97M-V on a cluster": -4.8}, "spread_in_decades": 2.7}, {"celsius": 400, "log10_per_second": {"r²SCAN+rVV10": -2.1, "CCSD(T) on a cluster": -4.3, "HSE06-D3(BJ)": -2.0, "rev-vdW-DF2": -2.5, "RPBE": -5.4, "ωB97M-V on a cluster": -3.9}, "spread_in_decades": 2.3}]}, {"of": "From the adsorbed complex over the saddle. The molecule can desorb instead, so this doesn't rank gases by how readily they react.", "rates": [{"celsius": 100, "log10_per_second": {"r²SCAN+rVV10": 0.0, "CCSD(T) on a cluster": -3.6, "HSE06-D3(BJ)": -0.8, "rev-vdW-DF2": -0.6, "RPBE": -2.5, "ωB97M-V on a cluster": -2.6}, "spread_in_decades": 3.6}, {"celsius": 200, "log10_per_second": {"r²SCAN+rVV10": 2.3, "CCSD(T) on a cluster": -0.6, "HSE06-D3(BJ)": 1.7, "rev-vdW-DF2": 1.9, "RPBE": 0.3, "ωB97M-V on a cluster": 0.2}, "spread_in_decades": 2.9}, {"celsius": 300, "log10_per_second": {"r²SCAN+rVV10": 3.8, "CCSD(T) on a cluster": 1.4, "HSE06-D3(BJ)": 3.3, "rev-vdW-DF2": 3.4, "RPBE": null, "ωB97M-V on a cluster": 2.1}, "spread_in_decades": 2.4}, {"celsius": 400, "log10_per_second": {"r²SCAN+rVV10": 4.8, "CCSD(T) on a cluster": 2.8, "HSE06-D3(BJ)": 4.4, "rev-vdW-DF2": 4.5, "RPBE": null, "ωB97M-V on a cluster": 3.4}, "spread_in_decades": 2.0}]}]}, "notes": ["HSE06-D3(BJ)'s exact exchange is on VASP's coarser grid (PRECFOCK = Fast). "], "states": {"about": "All of these are r²SCAN+rVV10's, unless a key names another method. An atom's number is its place in the cell, and a bonded neighbour is any atom within about 1.3 times the sum of the covalent radii, which at a saddle can be a mere contact. Energies count from the surface before the step, with any arriving gas far away. An imaginary wavenumber is from DFT's curvature along a direction that the optimiser's model gave, so its size is roughly a lower limit. Stiff vibrations are the harmonic ones above 1300 cm⁻¹, of the atoms around the reacting bonds alone. A slab's gap and edges are those of the whole thin slab at its k-points, surface states and underside included, so they aren't the material's own. Where a molecule has no bound empty level, its LUMO is a state of its box. The dipole is the whole cell's, and is positive where its positive end is on top. Bader's charges are from VASP's smooth valence density, in basins that critic2 found, and in tests lay up to 0.23 e from those of our DFT code (about 6% of Si's, and 10% of H's). ", "in_order": [{"state": "the surface before the step", "is": "a minimum", "lengths_Å": {"H109–C117": 2.67, "O105–H109": 0.97, "Ga112–C117": 1.95}, "bonded_neighbours_Å": {"O105": "H109 0.97, Si82 1.63", "H109": "O105 0.97", "Ga112": "O98 1.88, O104 2.24, C113 1.95, C117 1.95", "C117": "H118 1.09, H120 1.09, H119 1.09, Ga112 1.95"}, "bader_charges_e": {"O105": -1.49, "H109": 0.69, "Ga112": 1.48, "C117": -0.31}, "gap_eV": {"r²SCAN+rVV10": 5.27, "HSE06-D3(BJ)": 6.05}, "band_edges_from_the_vacuum_eV": {"r²SCAN+rVV10": {"highest_filled": -6.75, "lowest_empty": -1.49}, "HSE06-D3(BJ)": {"highest_filled": -7.37, "lowest_empty": -1.32}}, "dipole_e_Å": 0.03}, {"state": "the arriving gas", "is": "a molecule of H₂S", "lengths_Å": {"S121–H122": 1.34}, "stiff_vibrations_per_cm": [2692, 2705], "bonded_neighbours_Å": {"S121": "H122 1.34, H123 1.34", "H122": "S121 1.34"}, "bader_charges_e": {"S121": 0.12, "H122": -0.06}, "homo_lumo_gap_eV": {"r²SCAN+rVV10": 6.15, "HSE06-D3(BJ)": 6.45}}, {"state": "the adsorbed complex", "is": "a minimum off the path, the lowest that was found with the gas whole, which may lie at another site", "energy_eV": -0.43, "lengths_Å": {"S121–H122": 1.36, "S121–Ga112": 2.55, "H122–O104": 1.94}, "bonded_neighbours_Å": {"O104": "H108 0.96, Si81 1.64", "Ga112": "O98 1.89, C117 1.96, C113 1.96, S121 2.55", "S121": "H123 1.34, H122 1.36, Ga112 2.55", "H122": "S121 1.36"}, "bader_charges_e": {"O104": -1.46, "Ga112": 1.4, "S121": -0.03, "H122": 0.13, "sum over the atoms from the gas": 0.12}, "gap_eV": {"r²SCAN+rVV10": 5.26, "HSE06-D3(BJ)": 5.99}, "dipole_e_Å": 0.18, "other_bonds_since_the_reactants": "O104–Ga112 parted"}, {"state": "the path's start", "is": "a minimum", "energy_eV": -0.19, "lengths_Å": {"Ga112–S121": 2.71, "H122–O105": 2.07, "H109–C117": 2.4, "S121–H122": 1.36, "O105–H109": 0.97, "Ga112–C117": 1.96}, "other_bonds_since_the_reactants": "O104–Ga112 parted"}, {"state": "the saddle", "is": "a saddle", "energy_eV": 0.47, "lengths_Å": {"Ga112–S121": 2.38, "H122–O105": 1.04, "H109–C117": 1.53, "S121–H122": 1.97, "O105–H109": 1.13, "Ga112–C117": 2.09}, "angles_deg": {"H122–S121–Ga112": 79, "C117–Ga112–S121": 108, "S121–H122–O105": 153, "H109–O105–H122": 98, "O105–H109–C117": 167, "Ga112–C117–H109": 78}, "imaginary_wavenumber_per_cm": 612, "bonded_neighbours_Å": {"O105": "H122 1.04, H109 1.13, Si82 1.68", "H109": "O105 1.13", "Ga112": "O98 1.84, C113 1.95, C117 2.09, S121 2.38", "C117": "H120 1.09, H118 1.09, H119 1.10, Ga112 2.09", "S121": "H123 1.34, Ga112 2.38", "H122": "O105 1.04"}, "bader_charges_e": {"O105": -1.44, "H109": 0.57, "Ga112": 1.48, "C117": -0.44, "S121": -0.45, "H122": 0.64}, "gap_eV": {"r²SCAN+rVV10": 5.26, "HSE06-D3(BJ)": 5.95}, "dipole_e_Å": 0.15, "other_bonds_since_the_reactants": "O104–Ga112 parted"}, {"state": "the path's end", "is": "a minimum", "energy_eV": -0.88, "lengths_Å": {"Ga112–S121": 2.21, "H122–O105": 0.96, "H109–C117": 1.09, "S121–H122": 2.71, "O105–H109": 2.79, "Ga112–C117": 3.0}, "bonded_neighbours_Å": {"O105": "H122 0.96, Si82 1.62", "H109": "C117 1.09", "Ga112": "O98 1.78, C113 1.93, S121 2.21", "C117": "H118 1.09, H119 1.09, H120 1.09, H109 1.09", "S121": "H123 1.34, Ga112 2.21", "H122": "O105 0.96"}, "bader_charges_e": {"O105": -1.49, "H109": 0.0, "Ga112": 1.46, "C117": 0.01, "S121": -0.42, "H122": 0.68}, "gap_eV": {"r²SCAN+rVV10": 5.73, "HSE06-D3(BJ)": 6.36}, "dipole_e_Å": 0.54, "other_bonds_since_the_reactants": "O104–Ga112 parted"}, {"state": "the surface after the step", "is": "a minimum", "lengths_Å": {"Ga112–S121": 2.26, "H122–O105": 0.97, "S121–H122": 2.79}, "stiff_vibrations_per_cm": [1433, 1438, 2674, 3041, 3135, 3141, 3641, 3768], "bonded_neighbours_Å": {"O105": "H122 0.97, Si82 1.67, Ga112 2.22", "Ga112": "O98 1.81, O105 2.22, C113 1.93, S121 2.26", "S121": "H123 1.34, Ga112 2.26", "H122": "O105 0.97"}, "bader_charges_e": {"O105": -1.47, "Ga112": 1.53, "S121": -0.44, "H122": 0.68}, "gap_eV": {"r²SCAN+rVV10": 5.44, "HSE06-D3(BJ)": 6.14}, "band_edges_from_the_vacuum_eV": {"r²SCAN+rVV10": {"highest_filled": -6.91, "lowest_empty": -1.47}, "HSE06-D3(BJ)": {"highest_filled": -7.48, "lowest_empty": -1.34}}, "dipole_e_Å": 0.08, "other_bonds_since_the_reactants": "O105–Ga112 formed, and O104–Ga112 parted"}, {"state": "the leaving gas", "is": "a molecule of CH₄", "lengths_Å": {"H109–C117": 1.09}, "bonded_neighbours_Å": {"H109": "C117 1.09", "C117": "H119 1.09, H109 1.09, H118 1.09, H120 1.09"}, "bader_charges_e": {"H109": -0.01, "C117": 0.06}, "homo_lumo_gap_eV": {"r²SCAN+rVV10": 9.67, "HSE06-D3(BJ)": 10.15}}]}, "structures": {"about": "Positions in Å of the reacting groups and the atoms that hold them, with the vacuum along +z. The slab is periodic in its plane, so two bonded atoms may be printed a cell apart. The minima and saddles are r²SCAN+rVV10's.", "the path's start": "Si82 3.40 2.72 12.78; O98 3.40 -1.25 13.74; O105 3.19 2.08 14.26; H109 3.94 1.60 14.62; Ga112 3.76 -1.45 15.53; C113 3.55 -3.30 16.11; C117 4.79 0.06 16.26; H118 5.48 -0.30 17.02; H119 5.40 0.50 15.46; H120 4.16 0.83 16.71; S121 1.30 -0.33 15.76; H122 1.87 0.69 15.07; H123 1.39 0.32 16.93", "the saddle": "Si82 3.39 2.72 12.71; O98 3.41 -1.25 13.77; O105 3.24 2.09 14.26; H109 4.03 1.44 14.75; Ga112 3.63 -0.71 15.51; C113 3.99 -2.13 16.80; C117 5.06 0.80 15.68; H118 5.84 0.03 15.77; H119 5.56 1.52 15.02; H120 4.93 1.28 16.65; S121 1.48 0.28 15.76; H122 2.39 1.61 14.63; H123 1.71 0.97 16.88", "the path's end": "Si82 3.42 2.75 12.82; O98 3.32 -1.38 13.79; O105 3.30 2.18 14.33; H109 4.91 0.12 15.32; Ga112 3.04 -1.52 15.55; C113 4.01 -2.75 16.67; C117 5.12 0.50 16.33; H118 5.81 -0.18 16.83; H119 5.58 1.48 16.19; H120 4.21 0.63 16.91; S121 1.22 -0.31 15.92; H122 2.55 1.62 14.56; H123 1.29 -0.31 17.26"}, "notes_on_the_results": {"doubts": ["The products apart lie below the path's end, so the surface or the molecule has rearranged, and the desorption energy is no plain binding energy."]}, "run_times": ["search for the lowest product with the learned potential PET-MAD and D3(BJ), 2 runs (123 to 125 atoms): 478 to 633 s each on 16 vCPUs (AMD EPYC).", "first guesses at the step's saddles with the learned potential PET-MAD and D3(BJ), 2 runs (123 to 125 atoms): 324 to 653 s each on 16 vCPUs (Intel Xeon).", "relaxations with a learned potential, and not DFT, 3 runs (118 to 123 atoms): 46 to 62 s each on one shared H100.", "checks of the proposed structures with the learned potential PET-MAD and D3(BJ), 3 runs (123 to 125 atoms): 35 to 479 s each on 8 vCPUs (AMD EPYC, Intel Xeon).", "search for the step's paths with the learned potential PET-MAD and D3(BJ) (123 atoms): 5,619 s on 16 vCPUs (Intel Xeon).", "searches for saddles and their ends with a learned potential, and not DFT, 3 runs (123 atoms): 20 to 462 s each on one shared H100.", "single points of a molecule or a capped cluster in HSE06-D3(BJ), ωB97M-V, r²SCAN+rVV10, in a triple-zeta basis, in PySCF, 7 runs (3 to 26 atoms): 9 to 328 s each on 8 vCPUs (AMD EPYC, Intel Xeon).", "CCSD(T) of a molecule or a capped cluster in a triple-zeta basis, with MP2 in a quadruple-zeta one, in PySCF, 5 runs (21 to 26 atoms): 664 to 3,267 s each on 16 vCPUs (AMD EPYC, Intel Xeon).", "CCSD(T) of a molecule or a capped cluster in a triple-zeta basis, with MP2 in a quadruple-zeta one, in PySCF, 2 runs (3 to 5 atoms): 7 to 9 s each on 8 vCPUs (AMD EPYC, Intel Xeon)."]}